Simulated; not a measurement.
{"property": "how strain changes a hop's barrier", "host": "rock-salt TiN", "formula": "TiN", "defect": "an interstitial H", "symbol": "H_i", "method": "Plane-wave PAW DFT, in a supercell of 128 sites with 4×4×4 k-points, Methfessel–Paxton smearing of 0.2 eV and the defect's own symmetry, at 0 K and without vibrations, dispersion or spin–orbit coupling. The starts are the lowest form and the highest saddle of the lowest path for long-range travel that a search with elastic bands had found in r²SCAN, without strain and with an older build. PBEsol relaxed the atoms to 0.005 eV/Å without strain, and to 0.01 at each strain of the series. The saddle, to twice those forces, came from a minimum-mode search on 2×2×2 k-points that tested its curvature and order once but not its ends, and was mostly followed by relaxations across that mode and our own Newton steps along it. r²SCAN and RPBE each moved the atoms again, without strain. Each method has its own lattice and elastic constants, and its cutoff's middle is 510 eV in PBEsol, 570 eV in r²SCAN and 510 eV in RPBE. Each relaxed cell was searched for lower electronic states of that symmetry. A strained one starts from the unstrained structure and magnetic order, so another form may come lower under strain. Dipoles come from the stress less the perfect supercell's, averaged over the defect's own symmetry.", "known_error": "This kind missed its check against measurements. The main methods missed five measured migration volumes, all small and four of them in metals, by 93% of their mean size on average, and one in its sign. PBEsol came within 15% on average of ten activation volumes of diffusion in Cu, Ag, Au and Al, but those are mostly the vacancy's formation. Five interstitials' anisotropies at rest in bcc metals came within 4% on average, though four were measured only as one range. No compound or saddle's anisotropy was checked. The k-mesh suits the barrier and the migration volume, in which its error mostly cancels, but is coarse for each state's own relaxation volume and dipole. ", "definitions": "Strain and stress are positive in tension. The conventional cell's a lies along x and its b in the plane of x and y, and tensors are listed as xx, yy, zz, yz, xz and xy. The elastic dipole is minus the formation energy's slope in the strain, with the atoms' chemical potentials fixed. The relaxation volume is that energy's slope in the pressure, where 1 Å³ is 6.24 meV/GPa. It's the crystal's change of volume at a fixed number of sites. An atom's listed neighbours are only its nearest, and may leave out bonds that are over about a tenth longer. The barrier is the saddle's energy over the lowest form's, which needn't lie beside it, and leaves out the defect's formation. The migration dipole is the saddle's less the mean over the lowest form's orientations, and a positive migration volume means that pressure raises the barrier. Under biaxial strain the crystal is a film on the named plane with a free face, and under uniaxial stress a bar along the named direction with free sides, both by linear elasticity.", "notes": ["Another saddle on the path lay within 0.15 eV of this one, and could become the highest under strain.", "Another form lay within 0.15 eV of the lowest, and could fall below it under strain."], "host_crystal": {"space_group": "Fm-3m", "a_b_c_Å": {"PBEsol": [4.204, 4.204, 4.204], "r²SCAN": [4.232, 4.232, 4.232], "RPBE": [4.274, 4.274, 4.274]}, "volume_per_atom_Å3": {"PBEsol": 9.29, "r²SCAN": 9.47, "RPBE": 9.76}, "bulk_modulus_GPa": {"PBEsol": 301, "r²SCAN": 296, "RPBE": 262}, "elastic_constants_in_PBEsol_GPa": {"C11": 644, "C12": 129, "C44": 173}}, "lowest_form": {"structure_in_PBEsol": {"point_group_within_0.04_Å": "-43m", "in_words": "One H lies between the sites, with 4 Ti at 1.79 Å and 4 N at 1.93 Å.", "nearest_atoms_Å": ["H 0.00 0.00 0.00", "Ti -1.04 1.04 -1.04", "Ti -1.04 -1.04 1.04", "Ti 1.04 -1.04 -1.04", "Ti 1.04 1.04 1.04", "N -1.11 -1.11 -1.11", "N -1.11 1.11 1.11", "N 1.11 1.11 -1.11", "N 1.11 -1.11 1.11"]}, "Bader_charges_and_volumes_in_PBEsol": "H -0.30 e and 2.7 Å³; the perfect host's N -1.73 e and 10.8 Å³; the perfect host's Ti +1.73 e and 7.8 Å³", "elastic_dipole_eV": {"PBEsol": [4.9, 4.9, 4.9, 0.0, 0.0, 0.0], "r²SCAN": [5.2, 5.2, 5.2, 0.0, 0.0, 0.0], "RPBE": [4.9, 4.9, 4.9, 0.0, 0.0, 0.0]}, "relaxation_volume_Å3": {"PBEsol": 2.6, "r²SCAN": 2.8, "RPBE": 3.0}}, "saddle": {"structure_in_PBEsol": {"point_group_within_0.04_Å": "3m", "in_words": "One H lies between the sites, with 1 N at 1.37 Å and 3 Ti at 1.78 Å.", "nearest_atoms_Å": ["H 0.00 0.00 0.00", "N -0.79 -0.79 -0.79", "Ti -0.75 1.43 -0.75", "Ti -0.75 -0.75 1.43", "Ti 1.43 -0.75 -0.75"]}, "Bader_charges_and_volumes_in_PBEsol": "H -0.08 e and 2.4 Å³", "elastic_dipole_eV": {"PBEsol": [5.1, 5.1, 5.1, -0.6, -0.6, -0.6], "r²SCAN": [5.5, 5.5, 5.5, -0.2, -0.2, -0.2], "RPBE": [5.1, 5.1, 5.1, -0.3, -0.3, -0.3]}, "relaxation_volume_Å3": {"PBEsol": 2.7, "r²SCAN": 3.0, "RPBE": 3.1}}, "hop": {"largest_moves_between_its_ends": "H by (-0.5, -0.5, -0.5) Å", "barrier_eV": {"PBEsol": 0.32, "r²SCAN": 0.44, "RPBE": 0.37}, "migration_dipole_eV": {"PBEsol": [0.2, 0.2, 0.2, -0.6, -0.6, -0.6], "r²SCAN": [0.3, 0.3, 0.3, -0.2, -0.2, -0.2], "RPBE": [0.2, 0.2, 0.2, -0.3, -0.3, -0.3]}, "migration_volume_Å3": {"PBEsol": 0.1, "r²SCAN": 0.1, "RPBE": 0.2}, "slopes_of_the_barrier": {"meV_per_%_of_biaxial_strain": {"(0 0 1)": {"PBEsol": -3, "r²SCAN": -4, "RPBE": -4}}, "meV_per_%_of_strain_under_uniaxial_stress": {"[1 0 0]": {"PBEsol": -1, "r²SCAN": -2, "RPBE": -2}}}, "classical_rates_with_an_assumed_prefactor_of_1e13_per_s": {"at_400_°C": {"log10_of_hops_per_s": {"PBEsol": 10.6, "r²SCAN": 9.7, "RPBE": 10.2}, "factor_at_1_GPa_of_pressure": {"PBEsol": 0.99, "r²SCAN": 0.98, "RPBE": 0.98}, "range_of_the_methods_in_decades": 0.8}}}, "agreement_of_the_methods": "Each of the defect's volumes and slopes has 3 methods. Of the 2 that aren't close to zero, they agree on every sign, and their range is a median 13% of the largest size.", "series_in_PBEsol": {"hydrostatic_pressure": {"volume_change_%": [-1.5, 0.0, 1.5], "pressure_GPa": [4.67, 0.0, -4.36], "lowest_form": {"mean_distance_from_H_to_its_4_nearest_Ti_Å": [1.785, 1.794, 1.802]}, "saddle": {"mean_distance_from_H_to_its_1_nearest_N_Å": [1.361, 1.368, 1.376]}, "barrier_eV": [0.325, 0.322, 0.32]}, "biaxial_strain_on_(0 0 1)": {"strain_%": [-2.0, -1.0, 0.0, 1.0, 2.0], "stress_GPa": [-16.43, -7.69, 0.0, 6.76, 12.67], "volume_change_per_unit_strain": 1.6, "lowest_form": {"mean_distance_from_H_to_its_4_nearest_Ti_Å": [1.776, 1.785, 1.794, 1.802, 1.811]}, "saddle": {"mean_distance_from_H_to_its_1_nearest_N_Å": [1.355, 1.361, 1.368, 1.376, 1.386]}, "barrier_eV": [0.33, 0.325, 0.322, 0.319, 0.317]}, "uniaxial_stress_along_[1 0 0]": {"strain_%": [-1.0, 0.0, 1.0], "stress_GPa": [-6.35, 0.0, 5.67], "volume_change_per_unit_strain": 0.67, "lowest_form": {"mean_distance_from_H_to_its_4_nearest_Ti_Å": [1.79, 1.794, 1.797]}, "saddle": {"mean_distance_from_H_to_its_1_nearest_N_Å": [1.365, 1.368, 1.372]}, "barrier_eV": [0.323, 0.322, 0.321]}}, "run_times": ["PBEsol relaxation and search for lower states of the perfect supercell, in the DFT code (128 atoms): 54 s on 32 vCPUs (AMD EPYC).", "PBEsol relaxation and search for lower states, in the DFT code (129 atoms): 221 s on 32 vCPUs (AMD EPYC).", "PBEsol relaxations and searches for lower states under strain of the perfect supercell, in the DFT code, 3 runs (128 atoms): 111 to 450 s each on 32 vCPUs (AMD EPYC).", "PBEsol relaxations and searches for lower states under strain, in the DFT code, 3 runs (129 atoms): 318 to 822 s each on 32 vCPUs (AMD EPYC).", "PBEsol saddle search, in the DFT code (129 atoms): 270 s on 32 vCPUs (AMD EPYC).", "PBEsol saddle search and search for lower states, in the DFT code (129 atoms): 238 s on 32 vCPUs (AMD EPYC).", "PBEsol saddle searches and searches for lower states under strain, in the DFT code, 3 runs (129 atoms): 555 to 1,035 s each on 32 vCPUs (AMD EPYC).", "r²SCAN relaxation and search for lower states of the perfect supercell, in the DFT code (128 atoms): 100 s on 32 vCPUs (AMD EPYC).", "r²SCAN relaxation and search for lower states, in the DFT code (129 atoms): 238 s on 32 vCPUs (AMD EPYC).", "r²SCAN saddle search and search for lower states, in the DFT code (129 atoms): 359 s on 32 vCPUs (AMD EPYC).", "RPBE relaxation and search for lower states of the perfect supercell, in the DFT code (128 atoms): 62 s on 32 vCPUs (AMD EPYC).", "RPBE relaxation and search for lower states, in the DFT code (129 atoms): 137 s on 32 vCPUs (AMD EPYC).", "RPBE saddle search and search for lower states, in the DFT code (129 atoms): 216 s on 32 vCPUs (AMD EPYC)."]}